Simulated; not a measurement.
{"material": "Pm-3m Pd₃Sn(110) on Fm-3m Co₂FeAl(110)", "family": "joints between two conductors", "design": {"substrate": "Co2FeAl", "film": "Pd3Sn", "fit": 1}, "method": "One abrupt interface between two stoichiometric slabs in vacuum, at 0 K, with the film strained to the substrate. Indices are on the axes of each space group's standard setting. Each crystal was relaxed beforehand in r²SCAN+rVV10 in VASP. The learned potential PET-MAD ranked its faces and endings, and with D3 chose the arrangement, and but for magnetic metals and some other magnets set the film's thinning and inner displacements and each slab's far face, which DFT holds as they are. r²SCAN+rVV10 in our DFT code (PAW, 480 eV, dipole correction) relaxed up to 6 Å on each side of the interface, and the same atoms of each slab alone, for up to three pairs of endings. The values are those of the pair with the highest work of separation less the cost of its two cuts, which is the potential's less what the bare slabs gain in DFT.", "check_against_measurements": {"summary": "The works were compared with published values for 30 pairs. The 6 pairs of solid elements, whose values rest on estimated surface energies, were 0.27 J/m² off (root mean square), but the 24 of a metal on a carbide, nitride or boride, mostly measured as liquid drops and then raised by 28% (the median by which the solid metals' calculated surface energies exceed their liquids' measured surface tensions), were 1.3 J/m² too high on average, and their differences hardly beat predicting none (1.15 against 1.26 J/m²). The work functions of 41 faces, nearly all of elements, were 0.31 eV off, and 0.11 eV too low on average. Works between other compounds, and the distance, are unchecked. About a fifth of the library was added after this comparison: most of its magnets, ordered alloys and semimetals, every crystal of over 24 atoms, and those with Pr, Nd or a noble gas.", "properties": {"work of separation": {"bar": "missed, with an error in a change of 1.18 J/m², against a bar of 0.45 and 1.44 for predicting no change", "least_change_taken_as_resolved": "1.45 J/m²"}, "contact potential": {"bar": "missed, with an error in a change of 0.41 eV, against a bar of 0.30 and 0.82 for predicting no change", "least_change_taken_as_resolved": "0.45 eV"}}}, "warnings": ["Nothing tests how far the two crystals would react in time, or whether this interface could be grown. Other faces, endings or oxygen contents can give very different values."], "substrate": {"formula": "Co2FeAl", "space_group": "Fm-3m", "lattice_lengths_A": [5.644, 5.644, 5.644], "face": "(110)", "cells_in_the_ending": 1, "outer_planes_before_relaxing": "Co₂FeAl, Co₂FeAl at 2.0 Å", "on_the_relaxed_bare_face": "each element's outermost atom lies at a depth of 0.0 Å for Al, 0.1 Å for Co and 0.1 Å for Fe", "bare_work_function_eV": 4.85}, "film": {"formula": "Pd3Sn", "space_group": "Pm-3m", "lattice_lengths_A": [3.993, 3.993, 3.993], "face": "(110)", "cells_in_the_ending": 1, "outer_planes_before_relaxing": "Pd₂, PdSn at 1.4 Å, Pd₂ at 2.8 Å", "on_the_relaxed_bare_face": "each element's outermost atom lies at a depth of 0.0 Å for Pd and 1.2 Å for Sn", "note": "The lattice lengths are the unstrained crystal's, and the bare levels the strained film's.", "bare_work_function_eV": 4.32}, "fit": "1 cell of Pd₃Sn(110) on 1 of Co₂FeAl(110), with [001] along [1-10], in 22.5 Å² and 44 atoms; the film is strained by −0.1% and −0.1% in the plane and +0.3% along its normal", "values": {"work_of_separation_J_per_m2": 3.72, "shortest_distance_across_A": 2.48, "contact_potential_eV": -0.54}, "standard_errors": {}, "definitions": {"work_of_separation_J_per_m2": "The energy to part the interface into two relaxed slabs, with the film still strained.", "shortest_distance_across_A": "The shortest distance between an atom of the substrate and one of the film.", "contact_potential_eV": "The film's work function less the substrate's, on the bare faces that join."}, "search": ["the learned potential PET-MAD, with D3's dispersion, relaxed 30 placings of 3 pairs of endings, and has a work of separation of 3.80 J/m² for this one", "Co₂FeAl ends, before relaxing and in one cell of its face, in Co₂FeAl, Co₂FeAl at 2.0 Å", "Pd₃Sn ends, before relaxing and in one cell of its face, in Pd₂, PdSn at 1.4 Å, Pd₂ at 2.8 Å", "the potential has no spin, and was given Ni in place of Co and Cr in place of Fe", "in the search, ferromagnetic Co₂FeAl kept its bulk's structure throughout"], "other_endings": ["in the same DFT with Pd₃Sn ending in PdSn, Pd₂ at 1.4 Å, PdSn at 2.8 Å, which ranks 0.71 J/m² behind: contact potential −0.32 eV and work of separation 3.01 J/m², with a bare work function of 4.54 eV for Pd₃Sn and Pd–Co nearest across (its joined cell's furthest atom, of Al, moved 0.22 Å)", "in the same DFT with Pd₃Sn ending in Pd, PdSn at 1.4 Å, Pd₂ at 2.8 Å (the cut goes through a plane of Pd₂, and leaves it partly filled, with Pd), which ranks 0.93 J/m² behind: contact potential −0.59 eV and work of separation 2.96 J/m², with a bare work function of 4.27 eV for Pd₃Sn and Pd–Al nearest across (its joined cell's furthest atom, of Pd, moved 0.68 Å)"], "bonding": "shortest distance across 2.48 Å (Pd–Al, the film's atom first); contacts within 1.17 times their covalent radii and 0.7 Å of both atoms' shortest: Pd–Al 8.9 per nm² at 2.48 Å, Pd–Fe 8.9 per nm² at 2.55–2.56 Å, Pd–Co 17.8 per nm² at 2.77–2.79 Å", "structure": {"cell_A": [[3.991, 0.0, 0.0], [0.0, 5.644, 0.0], [0.0, 0.0, 38.4]], "symbols": "Co Co Fe Al Co Co Fe Al Co Co Fe Al Co Co Fe Al Co Co Fe Al Co Co Fe Al Pd Sn Pd Pd Pd Sn Pd Pd Pd Sn Pd Pd Pd Sn Pd Pd Pd Sn Pd Pd", "substrate_atoms": 24, "positions_from_the_learned_potential_A": [[0.0, 4.23, 6.95], [0.0, 1.41, 6.95], [2.0, 2.82, 6.95], [2.0, 0.0, 6.95], [2.0, 1.41, 8.94], [2.0, 4.23, 8.94], [0.0, 0.0, 8.94], [0.0, 2.82, 8.94], [0.0, 4.23, 10.94], [0.0, 1.41, 10.94], [2.0, 2.82, 10.94], [2.0, 0.0, 10.94], [2.0, 1.41, 12.93], [2.0, 4.23, 12.93], [0.0, 0.0, 12.93], [0.0, 2.82, 12.93], [0.0, 4.23, 14.93], [0.0, 1.41, 14.93], [2.0, 2.82, 14.93], [2.0, 0.0, 14.93], [2.0, 1.41, 16.92], [2.0, 4.23, 16.92], [0.0, 0.0, 16.92], [0.0, 2.82, 16.92], [1.97, 2.82, 31.42], [1.97, 5.64, 31.45], [3.96, 4.25, 30.17], [3.96, 1.39, 30.16], [1.97, 5.64, 28.7], [1.97, 2.81, 28.7], [3.96, 1.4, 27.33], [3.96, 4.22, 27.33], [1.97, 2.81, 25.91], [1.97, 5.63, 25.91], [3.96, 4.22, 24.5], [3.96, 1.4, 24.5], [1.97, 5.64, 23.09], [1.97, 2.82, 23.08], [3.97, 1.42, 21.72], [3.97, 4.25, 21.7], [1.97, 2.83, 20.27], [1.97, 0.0, 20.22], [3.97, 4.23, 18.95], [3.96, 1.41, 18.96]], "relaxed_positions_A": [[0.0, 4.23, 6.95], [0.0, 1.41, 6.95], [2.0, 2.82, 6.95], [2.0, 0.0, 6.95], [2.0, 1.41, 8.94], [2.0, 4.23, 8.94], [0.0, 0.0, 8.94], [0.0, 2.82, 8.94], [0.0, 4.23, 10.94], [0.0, 1.41, 10.94], [2.0, 2.82, 10.94], [2.0, 0.0, 10.94], [1.99, 1.41, 12.95], [1.99, 4.23, 12.95], [-0.0, -0.0, 12.93], [-0.0, 2.82, 12.92], [-0.0, 4.23, 14.91], [-0.0, 1.42, 14.91], [1.99, 2.82, 14.99], [1.99, -0.0, 14.94], [1.99, 1.36, 17.0], [1.99, 4.28, 16.99], [-0.0, 0.0, 16.81], [-0.0, 2.82, 16.89], [1.98, 2.82, 31.42], [1.98, 5.65, 31.45], [3.97, 4.25, 30.17], [3.97, 1.4, 30.16], [1.98, 5.64, 28.7], [1.98, 2.82, 28.7], [3.97, 1.41, 27.33], [3.97, 4.23, 27.33], [1.98, 2.82, 25.91], [1.98, 5.64, 25.91], [3.97, 4.23, 24.5], [3.97, 1.41, 24.5], [1.98, 5.64, 23.08], [1.98, 2.82, 23.08], [3.97, 1.41, 21.7], [3.97, 4.25, 21.7], [1.98, 2.82, 20.29], [1.98, 0.0, 20.21], [3.98, 4.22, 18.93], [3.98, 1.42, 18.93]], "largest_force_eV_per_A": 0.069}, "run_times": ["structure search with the learned potential PET-MAD and D3 (44 atoms): 144 s on 16 vCPUs (AMD EPYC).", "r²SCAN+rVV10 relaxation of a slab in our DFT code, 7 runs (20 to 44 atoms): 33 to 400 s each on 16 vCPUs (AMD EPYC, Intel Xeon).", "r²SCAN+rVV10 single point of a slab in our DFT code, 7 runs (20 to 44 atoms): 36 to 252 s each on 16 vCPUs (AMD EPYC, Intel Xeon)."]}